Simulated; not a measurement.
{"formula": "GaSnTaO6", "space_group": "P-31c", "property": "refractive index and optical absorption", "method": {"name": "r²SCAN by independent particles, moved to HSE06's gap, without excitons, local fields, phonons or spin–orbit coupling", "program": "dft", "known_error": "In our tests on 54 crystals with direct gaps over 1.2 eV, it missed the refractive index measured below the gap by 3% on average, while Abbe numbers were about a quarter too high, and absorption near the edge was often only half the measured."}, "notes": ["The onsets share the error of HSE06's gap. In our tests on 35 oxides of early transition metals to which it gave over 4 eV, HSE06's gap was always wider than the measured one, mostly an edge of absorption, by 1.0 eV on average.", "The remaining notes are on the crystal's structure and ground state.", "In a wide-gap oxide of Ti, V, Nb, Ta, Mo or W, the gap in r²SCAN is typically 0 to 15% below the measured edge of absorption, by our tests."], "values": {"refractive_index_at_long_wavelengths": 2.07, "electronic_permittivity": 4.27, "refractive_index_at_589_nm": 2.11, "refractive_index_at_589_nm_by_polarisation": {"across c": 2.14, "along c": 2.06}, "birefringence_at_long_wavelengths": 0.077, "birefringence_at_589_nm": 0.079, "abbe_number": 33, "onset_of_direct_absorption_at_1_per_μm_eV": 4.81, "onset_above_band_gap_eV": 0.29, "onset_of_direct_absorption_at_10_per_μm_eV": 5.36, "direct_absorption_at_589_nm_per_μm": 0, "efficiency_of_an_ideal_solar_cell_0.5_μm_thick_by_direct_absorption_percent": 0.0}, "structure": {"cell": {"a": 5.062, "c": 8.985}, "sites": [["Ga", "2c", "1/3", "2/3", 0.25], ["Sn", "2b", 0, 0, 0], ["Ta", "2d", "2/3", "1/3", 0.25], ["O", "12i", 0.0005, 0.3407, 0.6309]], "relaxed_in": "r²SCAN", "starting_structure": "a calculated one from the Alexandria database"}, "ground_state": {"method": "r²SCAN", "program": "dft", "energy_above_hull_meV_per_atom": 83, "magnetic_order": "none"}, "notes_on_the_results": {"notes": ["Every transition is moved up by 1.04 eV, which makes the least direct gap 4.69 eV, as in HSE06. The band gap in HSE06 is 4.53 eV, and without phonons nothing is absorbed between the two.", "The transition across r²SCAN's least direct gap, at Γ, is allowed: its Kane energy 2|p|²/m is 1.42 eV, as a mean over polarisations (0.00 across c and 4.3 along c).", "Some polarisation reaches 1 per μm at 4.72 eV, and at 5.10 eV all of them do, a spread of 0.38 eV. By axis, it is first reached at 5.10 eV across c and 4.72 eV along c.", "Up to 12 eV, the mean ε₂, smoothed by 0.1 eV, has peaks of 6.3 at 6.4 eV, 6.1 at 7.0 eV and 3.0 at 9.9 eV."]}, "run_times": {"this_property": ["HSE06 single point with band energies (18 atoms, 48 k-points, bands at 4 k-points): 25 s on 16 vCPUs (AMD EPYC).", "r²SCAN single point with independent-particle optics (18 atoms, 96 k-points, 133 bands, k·p interpolation between the k-points): 70 s on 4 vCPUs (AMD EPYC).", "r²SCAN single point with independent-particle optics (18 atoms, 96 k-points, 1 k-point for the optics, 39 empty bands): 18 s on 4 vCPUs (AMD EPYC).", "Together these used 13 vCPU-minutes."]}}